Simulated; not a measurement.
{"formula": "ZnAl2Se3S", "space_group": "P1", "property": "surface energy and band edges", "of": {"face": "(0 1 -1)", "terminations": ["Se, with Al at 0.61 Å beneath it as cut", "Se, with Zn at 0.67 Å beneath it as cut"]}, "method": {"name": "r²SCAN on a slab", "program": "dft"}, "notes": ["The cut breaks 3.0 Al–Se (2.40 Å) and 3.0 Zn–Se (2.47 Å) bonds per nm², for the two new faces together.", "The slab's two sides differ, so its energy and stress are their means, and any pair of numbers is in the order of the terminations.", "The slab is bare and stoichiometric. A learned potential (PET-OMat) chose its cut.", "The remaining notes are on the crystal's structure and ground state.", "The gap in r²SCAN is typically 20 to 30% too narrow, by our tests."], "caution": "Some of these results are doubtful; see the notes after them.", "structure": {"cell": {"a": 5.504, "b": 5.517, "c": 6.625, "alpha": 114.62, "beta": 113.78, "gamma": 90.62}, "sites": [["Zn", "1a", 0, 0, 0], ["Al", "1a", 0.5109, 0.5101, 0.9999], ["Al", "1a", 0.7537, 0.2659, 0.5098], ["Se", "1a", 0.1349, 0.1237, 0.7368], ["Se", "1a", 0.3843, 0.8765, 0.2668], ["Se", "1a", 0.8911, 0.4033, 0.2669], ["S", "1a", 0.63, 0.6201, 0.7523]], "relaxed_in": "r²SCAN", "starting_structure": "a calculated one from the Open Quantum Materials Database", "slab": {"atoms": 35, "thickness_A": 24.6, "surface_cell": {"a": 5.5, "b": 6.62, "gamma": 65.7}}}, "values": {"mean_surface_energy_J_per_m2": null, "ionisation_energy_eV": null, "electron_affinity_eV": null}, "ground_state": {"method": "r²SCAN", "program": "dft", "energy_above_hull_meV_per_atom": 6, "magnetic_order": "none"}, "notes_on_the_results": {"notes": ["As cut, the slab has an electric field inside, from a polar cut or from charge that passes between its sides, and it wasn't relaxed. Another termination of this face needn't have one. Such a field tilts a slab's levels, and makes its energy depend on its thickness. So its figures are unreliable, and none is given as a value."], "on_the_method": {"known_error": "None applies, since it gives no value."}}, "run_times": {"this_property": ["The learned potential PET-OMat, first guess at the structure, which DFT may not use (7 atoms): 6 s on 4 vCPUs (AMD EPYC).", "The learned potential PET-OMat, screening and relaxations of candidate slabs, 6 runs (at most 128 atoms): from 41 s (1 face) to 3.6 min (13 faces) on 16 vCPUs, summing to 8.9 min.", "r²SCAN single point, 25 runs: from 20 s (42 atoms, 6 k-points, cell with vacuum) to 2.1 min (35 atoms, 90 k-points, cell with vacuum) on 16 vCPUs (AMD EPYC), summing to 24 min.", "r²SCAN single point, 6 runs: from 10 s (7 atoms, 80 k-points) to 16 s (14 atoms, 40 k-points) on 4 vCPUs (AMD EPYC), summing to 75 s.", "r²SCAN relaxation in a fixed cell, 2 runs (6 k-points, cell with vacuum): 52 s (56 atoms, 8 steps) and 53 s (42 atoms, 11 steps) on 16 vCPUs (AMD EPYC).", "r²SCAN single point with band energies (56 atoms, 8 k-points, bands at 22 k-points, cell with vacuum): 99 s on 16 vCPUs (AMD EPYC).", "r²SCAN single point with band energies, 2 runs (7 atoms, bands at 1 k-point): 10 s (48 k-points) and 11 s (4×4×4 k-mesh) on 4 vCPUs (AMD EPYC).", "HSE06 single point (7 atoms, 4×4×4 k-mesh): 16 s on 16 vCPUs (AMD EPYC).", "HSE06 single point (42 atoms, 6 k-points, cell with vacuum): 1.9 min on 16 vCPUs (AMD EPYC).", "Together these used 10 vCPU-hours.", "These runs were for 8 cuts of its faces together."]}}